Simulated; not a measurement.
{"formula": "Ba3MnTi2O8", "space_group": "P-3m1", "property": "band gap and magnetic moments under pressure", "method": {"name": "r²SCAN+U (U = 1.7 eV on Mn and 1.4 eV on Ti), from cells of slightly less and more volume with the shape and atoms relaxed, at 0 K", "program": "dft", "known_error": "In our tests of r²SCAN on nine mostly stiff crystals without moments, the gap's dE/d ln V was on average 1.0 eV from the measured one and its dE/dP 7 meV per GPa, though a soft crystal's error per GPa can be many times that, and those tests say nothing of a magnet's slopes."}, "notes": ["The remaining notes are on the crystal's structure and ground state.", "In our tests on oxides of divalent Mn or Ni, the gap in r²SCAN with a U was mostly too narrow, by up to 1.8 eV.", "r²SCAN+U can choose the wrong magnetic order, or give one to a crystal that really has none."], "caution": "The crystal's structure or ground state is in some doubt; see the notes after the results.", "values": {"gap_slope_with_pressure_meV_per_GPa": -44.5, "gap_slope_with_log_volume_eV": 3.8, "least_direct_gap_slope_with_log_volume_eV": 2.46, "log_moment_slope_with_log_volume": 0.0, "hydrostatic_bulk_modulus_GPa": 85.4}, "structure": {"cell": {"a": 5.853, "c": 7.489}, "sites": [["Ba", "1a", 0, 0, 0], ["Ba", "2d", "1/3", "2/3", 0.3501], ["Mn", "1b", 0, 0, 0.5], ["Ti", "2d", "1/3", "2/3", 0.784], ["O", "2d", "1/3", "2/3", 0.0214], ["O", "6i", 0.1683, 0.8317, 0.6849]], "relaxed_in": "r²SCAN+U (U = 1.7 eV on Mn and 1.4 eV on Ti)", "starting_structure": "a calculated one from the Alexandria database"}, "ground_state": {"method": "r²SCAN+U", "program": "dft", "energy_above_hull_meV_per_atom": 25, "band_gap_eV": 3.63, "magnetic_order": "ferromagnetic", "kind_of_order_is_decided_in_this_method": false}, "notes_on_the_results": {"notes": ["With 2% less and more volume (steps of 0.02 in ln V), and the shape and atoms relaxed, in the same magnetic order, the pressure changes by +1.78 and −1.64 GPa, which is a bulk modulus of 85.4 GPa. Each 1% of volume changes a by 0.39% and c by 0.22%.", "The r²SCAN+U gap changes by −81 meV when squeezed and by +71 meV when stretched, so dE/d ln V is 3.80 eV and dE/dP is −44.5 meV per GPa.", "The least direct gap changes by −52 meV when squeezed and by +47 meV when stretched, so its dE/d ln V is 2.46 eV and its dE/dP is −28.8 meV per GPa.", "The integral of the spin density's size, which is 0.36 μB per atom, changes by 0.00% when squeezed and by 0.00% when stretched, so d ln m/d ln V is 0.00. The net moment doesn't change.", "The remaining notes are on the crystal's structure and ground state.", "The magnetic order is undecided, since the lowest states are too close to rank with confidence.", "The gap depends on the order: in r²SCAN+U and on the same k-points, another state, with opposed spins and no net moment, has a gap that is 0.05 eV wider."]}, "run_times": {"this_property": ["r²SCAN+U relaxation in a fixed cell, 5 runs (14 atoms, 240 k-points, spin-polarised): from 11 s (1 step) to 27 s (6 steps) on 16 vCPUs (AMD EPYC), summing to 87 s.", "r²SCAN+U single point with band energies, 3 runs (14 atoms, 240 k-points, spin-polarised): from 11 s to 14 s (both of those: bands at 36 k-points) on 16 vCPUs (AMD EPYC), summing to 38 s.", "Together these used 33 vCPU-minutes."]}}